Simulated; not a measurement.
{"formula": "MgNi2WO6", "space_group": "R3", "property": "Bader charges", "method": {"name": "r²SCAN+U (U = 2.4 eV on Ni and 3 eV on W), with Bader's analysis of the density", "program": "our DFT code", "known_error": "In our tests on over 100 crystals, our DFT code's and VASP's mean charges of an element differed by 0.01 e in the median, and by about 0.3 e at most, in perchlorates, where our DFT code's match a calculation with all the electrons."}, "notes": ["Sites are numbered by element in the order of the structure's list, and are given only where an element's atoms differ by 0.05 e or more.", "A Bader charge is not an oxidation state: in a salt it's usually smaller, and in an alloy it also counts how the atoms share the space.", "Our own script averages the atoms' charges, and gives any maximum of the density on a bond between two like atoms of a non-metal or metalloid to those atoms.", "The values leave out spin–orbit coupling.", "The remaining notes are on the crystal's structure and ground state.", "In our tests on oxides of divalent Mn or Ni, the gap in r²SCAN with a U was mostly too narrow, by up to 1.8 eV.", "r²SCAN+U can choose the wrong magnetic order, or give one to a crystal that really has none."], "structure": {"cell": {"a": 5.095, "c": 13.888}, "sites": [["Mg", "3a", 0, 0, 0], ["Ni", "3a", 0, 0, 0.2076], ["Ni", "3a", 0, 0, 0.7053], ["W", "3a", 0, 0, 0.506], ["O", "9b", 0, 0.3605, 0.7735], ["O", "9b", 0.0053, 0.7096, 0.6011]], "relaxed_in": "r²SCAN+U (U = 2.4 eV on Ni and 3 eV on W)", "starting_structure": "a calculated one from the Alexandria database"}, "values": {"mean_charges_e": {"Mg": 1.77, "Ni": 1.33, "W": 3.21, "O": -1.28}, "charges_of_unlike_sites_e": {"O1": -1.24, "O2": -1.31}, "mean_basin_volumes_Å3": {"Mg": 4.7, "Ni": 8.9, "W": 8.5, "O": 12.2}}, "ground_state": {"method": "r²SCAN+U", "program": "our DFT code", "energy_above_hull_meV_per_atom": 63, "magnetic_order": "antiferromagnetic"}, "run_times": {"this_property": ["Our DFT code, r²SCAN+U single point with Bader charges (20 atoms, 256 k-points, spin-polarised): 37 s on 16 vCPUs (Intel Xeon)."]}}